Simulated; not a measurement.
{"formula": "TlHgScCl6", "space_group": "P-31c", "property": "relaxed structure and formation energy", "method": {"name": "r²SCAN+rVV10", "program": "our DFT code"}, "notes": ["A learned potential took the relaxation's first steps, and DFT finished it. No distortion of lower symmetry was looked for, except any that an order of spins or orbitals brings, so the crystal may be unstable against one.", "The values with spin–orbit coupling rest on a further run, with no atom moved. All the others leave it out. In our tests on six compounds, our DFT code and VASP differed by 0.01 eV per atom on average in the coupling's effect on the formation energy.", "The hull is built from a list of measured and predicted phases of these elements, in the same method. Most of those were relaxed by a learned potential and then loosely by DFT, which in a few left the potential's cell as it was.", "In our tests the cohesive energies of 22 transition metals missed by 0.4 eV per atom on average, and a compound carries its elements' errors in proportion.", "Without spin–orbit coupling, which lowers free atoms of Tl, Pb, Bi and Po, the cohesive energy is too high.", "Our list of phases has no other structure of this formula, so none was compared.", "The gap of a halide in r²SCAN+rVV10 is typically 25 to 35% too narrow, by our tests."], "values": {"formation_energy_eV_per_atom": -1.643, "energy_above_hull_meV_per_atom": 42, "cohesive_energy_eV_per_atom": 3.33, "band_gap_eV": 2.5, "gap_is_direct": false, "least_direct_gap_eV": 2.64, "density_g_per_cm3": 4.19, "volume_Å3_per_atom": 29.15, "magnetic_order": "none", "formation_energy_with_spin_orbit_eV_per_atom": -1.618, "band_gap_with_spin_orbit_eV": 2.47, "least_direct_gap_with_spin_orbit_eV": 2.63, "dimensions_of_bonding": 3, "is_polar": false, "nearest_neighbours_Å": {"Sc–Cl": 2.5, "Hg–Cl": 2.67, "Tl–Cl": 3.14}, "neighbours": {"Tl": "6 Cl at 3.14 Å [TlCl₆ octahedron]", "Hg": "6 Cl at 2.67 Å [HgCl₆ octahedron, angles 79 to 98°]", "Sc": "6 Cl at 2.50 Å [ScCl₆ octahedron, angles 85 to 98°]", "Cl": "1 Sc at 2.50 Å, 1 Hg at 2.67 Å (Sc–Cl–Hg 98°) and 1 Tl at 3.14 Å"}, "shortest_distances_of_other_pairs_Å": {"Hg–Sc": 3.9}, "lowest_mixture_of_other_formulas": [{"formula": "TlHg5Cl11", "space_group": "C2/m", "share_of_atoms": 0.378, "formation_energy_eV_per_atom": -0.899, "structure_is_from": "the Materials Project"}, {"formula": "ScCl3", "space_group": "R-3", "share_of_atoms": 0.326, "formation_energy_eV_per_atom": -2.51, "structure_is_from": "the Materials Project"}, {"formula": "Tl3ScCl6", "space_group": "P4_2/m", "share_of_atoms": 0.296, "formation_energy_eV_per_atom": -1.779, "structure_is_by_analogy": true}], "energy_above_that_mixture_meV_per_atom": 42}, "structure": {"cell": {"a": 6.762, "c": 13.251}, "sites": [["Tl", "2b", 0, 0, 0], ["Hg", "2c", "1/3", "2/3", 0.25], ["Sc", "2d", "2/3", "1/3", 0.25], ["Cl", "12i", 0.0197, 0.3868, 0.6386]], "relaxed_in": "r²SCAN+rVV10", "before_relaxation": {"source": "a calculated one from the Alexandria database", "space_group": "P-31c", "cell": {"a": 6.861, "c": 13.857}, "sites": [["Tl", "2b", 0, 0, 0], ["Hg", "2c", "1/3", "2/3", 0.25], ["Sc", "2d", "2/3", "1/3", 0.25], ["Cl", "12i", 0.0223, 0.386, 0.6434]]}}, "notes_on_the_results": {"notes": ["Through its 6 Cl, Tl shares corners with 6 Hg and 6 Sc. Through its 6 Cl, Hg shares edges with 3 Sc, and corners with 6 Tl. Through its 6 Cl, Sc shares edges with 3 Hg, and corners with 6 Tl.", "The formation energy is relative to hcp Tl, solid Hg, hcp Sc (ferromagnetic in r²SCAN+rVV10, unlike the real metal; the moments lower that metal by about 40 meV per Sc atom) and Cl₂ molecules.", "No moments survive from a start with parallel spins.", "The band gap is indirect, from a point near k = (0.33, 0.33, 0.3) to Γ. The least direct gap lies at Γ. Here k is in the reciprocal axes of the conventional cell."], "on_the_method": {"known_error": "On compounds with a large volume per atom in our tests, it missed measured formation enthalpies by 0.06 eV per atom and volumes by 1.7% on average. Its competing phases and elements may have used any of our builds. Put on one zero, their energies agreed within 0.13 meV per atom in nine of ten, but about one magnetic run in fifty ended in another state."}}, "run_times": {"relaxation_and_ground_state": ["The learned potential PET-MAD, first guess at the structure, which DFT may not use (18 atoms): 8 s on 4 vCPUs (AMD EPYC).", "Our DFT code, r²SCAN+rVV10 single point, 2 runs (18 atoms): 19 s (18 k-points) and 38 s (32 k-points, spin-polarised) on 4 vCPUs (Intel Xeon).", "Our DFT code, r²SCAN+rVV10 relaxation, 3 runs (18 atoms): from 8 s (32 k-points, 2 steps) to 12 s (32 k-points, 8 steps) on 16 vCPUs (Intel Xeon), summing to 29 s.", "Our DFT code, r²SCAN+rVV10 single point with band energies (18 atoms, 32 k-points, bands at 25 k-points): 14 s on 16 vCPUs (Intel Xeon).", "Our DFT code, r²SCAN+rVV10 single point with band energies (18 atoms, 32 k-points, bands at 9 k-points): 31 s on 4 vCPUs (Intel Xeon).", "Our DFT code, r²SCAN+rVV10+SOC single point with band energies (18 atoms, 18 k-points, bands at 10 k-points): 8 s on 16 vCPUs (AMD EPYC).", "Together these used 20 vCPU-minutes."]}}